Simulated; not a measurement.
{"formula": "Rb2InMoF6", "space_group": "Fm-3m", "property": "magnetic ordering temperature, exchange couplings and magnons", "method": {"name": "r²SCAN+U (U = 2.7 eV on Mo) fit to collinear orders' energies, with a classical Monte Carlo", "program": "The DFT code and UppASD 6.0.2", "known_error": "On oxides and fluorides with a U it was mostly too low, and came within a quarter of the measured ordering temperature for 7 of 9 in our first test but only 1 of 11 in a second, where it gave 0.1 to 2 times the measured one, and it was far too high for a ferromagnetic iodide."}, "notes": ["The couplings are from the energies of collinear orders, with the relaxed crystal held. 10 runs were made, in cells of up to 40 atoms. The k-meshes have 12 to 36 points.", "The Curie–Weiss temperature is much rougher than an ordering temperature, and can have the wrong sign where couplings compete.", "A coupling's neighbours are the number of such pairs that an atom of its first site has, on average.", "With the same couplings, quantum spins S would have mean-field and Curie–Weiss temperatures (S + 1)/S times as large as these classical ones.", "With a U the couplings and magnons may still be too strong. Classical spins order too low, which can hide that in the temperature.", "The remaining notes are on the crystal's structure and ground state.", "The gap in r²SCAN+U may be too narrow, but a U on Mo or W can also open a gap in a crystal that is really a metal.", "r²SCAN+U can choose the wrong magnetic order, or give one to a crystal that really has none."], "caution": "Some of these results are doubtful; see the notes after them.", "values": {"neel_temperature_K": 1.2, "mean_field_temperature_K": 1.6, "curie_weiss_temperature_K": -2.7, "model_keeps_the_order": true, "magnon_bandwidth_meV": 0.37, "mean_spins_with_what_they_induce_μB": {"Mo": 3.0}, "chief_couplings": [{"pair": "Mo–Mo", "distance_Å": 6.52, "neighbours": 12, "spins": "half opposed", "J_meV": -0.02}, {"pair": "Mo–Mo", "distance_Å": 9.22, "neighbours": 6, "spins": "opposed", "J_meV": -0.07}]}, "structure": {"cell": {"a": 9.225}, "sites": [["Rb", "8c", 0.25, 0.25, 0.25], ["In", "4a", 0, 0, 0], ["Mo", "4b", 0.5, 0.5, 0.5], ["F", "24e", 0.2764, 0, 0]], "relaxed_in": "r²SCAN+U (U = 2.7 eV on Mo)", "starting_structure": "a calculated one from the Alexandria database"}, "ground_state": {"method": "r²SCAN+U", "program": "dft", "energy_above_hull_meV_per_atom": 78, "magnetic_order": "antiferromagnetic"}, "notes_on_the_results": {"notes": ["They are fitted to E = −Σ J e·e over pairs of unit vectors, so a positive J favours parallel spins. There are 2 couplings, out to 9.2 Å, which take in those of longer bonds. The fit misses the energies by 0.00 meV per spin, where those energies span 0.55 meV per spin.", "All of one atom's couplings add up to: Mo +0.42 meV. In such a sum each counts as positive where it favours this order. In the model, parallel spins lie 0.55 meV per spin above this order, with the structure held.", "In the model this order is stable against every small turn, so no spiral, canting or other order lies lower.", "The order's stiffness depends on distant couplings, which stand in for all longer ones, so the Monte Carlo's figure is rough.", "The magnons are from linear spin-wave theory without anisotropy, and long waves travel at 0.30 km/s in the fastest direction and 0.24 in the slowest. But the long waves depend too much on distant couplings for that to be given as a value.", "The remaining notes are on the crystal's structure and ground state.", "The lowest calculated mixture of competing phases rests on the fitted energy of Mo, with which that metal's compounds are usually off by 0.1 eV for each of its atoms, and seldom by over 0.3. Alloys and other metal-rich compounds of Mo are left out in r²SCAN+U, and one of them might lower the mixture."]}, "run_times": {"this_property": ["r²SCAN+U single point, 4 runs (20 atoms, 36 k-points, spin-polarised): 23 to 68 s each on 4 vCPUs (Intel Xeon), summing to 2.3 min.", "r²SCAN+U single point, 6 runs (40 atoms, spin-polarised): from 11 s to 22 s (both of those: 12 k-points) on 16 vCPUs (Intel Xeon), summing to 1.8 min.", "UppASD, classical Heisenberg Monte Carlo temperature scan with the model's ground state and spin waves (2 spins and 18 couplings per cell, supercells of some thousands of spins): 18 s on 16 vCPUs (AMD EPYC).", "Together these used 43 vCPU-minutes."]}}